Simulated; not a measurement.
{"formula": "Gd5Co2O12", "space_group": "P1", "property": "Mössbauer parameters", "of": {"nucleus": "155Gd"}, "method": {"name": "r²SCAN", "program": "dft", "known_error": "In our tests its isomer shifts missed 17 measured ones by 0.02 mm/s on average, of a range of 0.7."}, "notes": ["The parameters are for atoms at rest. Velocities are for the γ ray of 86.5 keV. They are calculated without the U, on the structure and in the magnetic order that r²SCAN+U gave. The coupling is eQVzz, for the ground level's tabulated quadrupole moment Q of +1270 mb (Stone, IAEA, INDC(NDS)-0833, 2021). A site's number counts its element's sites in the structure's order.", "The isomer shift is against a source in SmPd₃, from the density at the nucleus by a straight line that is fitted to the measured shifts of 17 sites. Thirteen of those sites are in closely related silicides, and none is in an oxide. In our tests on three metals, Vzz was 0.4 to 1.6 times the measured one.", "Spin–orbit coupling is left out, which can move the gradients at and beside Gd. In our tests it moved some heavy elements' by next to nothing, and Bi's in Bi₂Se₃ by over half.", "The gradients are those of the magnetic state, whose order, uneven filling of the orbitals or slight distortion can give a site a gradient or an asymmetry that the structure's symmetry forbids.", "Where the asymmetry is near 1, the signs and Vzz's axis say little.", "The remaining notes are on the crystal's structure and ground state.", "In our tests on oxides, the gap in r²SCAN with a U missed measured ones by 0.5 eV on average, and was about as often too wide as too narrow.", "r²SCAN+U can choose the wrong magnetic order, or give one to a crystal that really has none.", "With a U, an order of the d orbitals can distort a crystal far more than it really does."], "caution": "The crystal's structure or ground state is in some doubt; see the notes after the results.", "structure": {"cell": {"a": 5.775, "b": 6.782, "c": 7.267, "alpha": 105.43, "beta": 90.08, "gamma": 115.19}, "sites": [["Gd", "1a", 0, 0, 0], ["Gd", "1a", 0.0021, 0.9984, 0.5195], ["Gd", "1a", 0.3084, 0.6129, 0.6649], ["Gd", "1a", 0.6132, 0.2284, 0.3279], ["Gd", "1a", 0.6171, 0.2271, 0.8083], ["Co", "1a", 0.0557, 0.6131, 0.1647], ["Co", "1a", 0.5429, 0.6144, 0.1635], ["O", "1a", 0.2052, 0.9299, 0.2398], ["O", "1a", 0.2123, 0.9211, 0.7435], ["O", "1a", 0.3007, 0.6155, 0.3311], ["O", "1a", 0.3052, 0.6119, 0.9938], ["O", "1a", 0.4048, 0.3084, 0.5877], ["O", "1a", 0.408, 0.3069, 0.0882], ["O", "1a", 0.7094, 0.9175, 0.7402], ["O", "1a", 0.7156, 0.9208, 0.2404], ["O", "1a", 0.7992, 0.6126, 0.337], ["O", "1a", 0.8051, 0.6139, 0.9941], ["O", "1a", 0.8895, 0.2967, 0.0862], ["O", "1a", 0.9043, 0.3053, 0.5851]], "relaxed_in": "r²SCAN+U (U = 2.3 eV on Co)", "starting_structure": "a guess, made by putting other elements into another crystal's structure, and relaxing or resizing it with learned potentials"}, "values": {"sites": {"Gd1": {"isomer_shift_mm_per_s": 0.47, "quadrupole_coupling_mm_per_s": 1.68, "Vzz_1e21_V_per_m2": 3.83, "asymmetry": 0.82, "Vzz_axis": "at 79° to its shortest bond (to O)"}, "Gd2": {"isomer_shift_mm_per_s": 0.48, "quadrupole_coupling_mm_per_s": 1.16, "Vzz_1e21_V_per_m2": 2.64, "asymmetry": 0.7, "Vzz_axis": "towards a neighbouring O"}, "Gd3": {"isomer_shift_mm_per_s": 0.53, "quadrupole_coupling_mm_per_s": -11.23, "Vzz_1e21_V_per_m2": -25.5, "asymmetry": 0.55, "Vzz_axis": "at 38° to its shortest bond (to O)"}, "Gd4": {"isomer_shift_mm_per_s": 0.48, "quadrupole_coupling_mm_per_s": 1.57, "Vzz_1e21_V_per_m2": 3.57, "asymmetry": 0.53, "Vzz_axis": "at 67° to its shortest bond (to O)"}, "Gd5": {"isomer_shift_mm_per_s": 0.49, "quadrupole_coupling_mm_per_s": 1.27, "Vzz_1e21_V_per_m2": 2.89, "asymmetry": 0.53, "Vzz_axis": "towards a neighbouring O"}}, "mean_isomer_shift_mm_per_s": 0.49}, "ground_state": {"method": "r²SCAN+U", "program": "dft", "energy_above_hull_meV_per_atom": 28, "magnetic_order": "ferrimagnetic", "kind_of_order_is_decided_in_this_method": false}, "notes_on_the_results": {"notes": ["No hyperfine field is given, since in our tests at Eu and Gd its contact part was 3 to 8 times the whole measured field.", "The remaining notes are on the crystal's structure and ground state.", "The crystal's structure is within 0.1 Å of space group C2.", "The crystal's relaxation began in space group C2/m with 19 atoms in the primitive cell, and didn't keep that symmetry.", "The magnetic order is undecided, since the order that was lowest in rougher runs has no final run on this structure.", "The pattern of the opposed spins is in doubt, since the order that was lowest in rougher runs seems to lack a change of structure by which the ground state gained.", "The electrons with a U may settle in several states, and this is the lowest that a search found in this cell."]}, "run_times": {"this_property": ["r²SCAN single point, 2 runs (19 atoms, spin-polarised): 1.9 min (48 k-points) and 4.8 min (180 k-points) on 16 vCPUs (Intel Xeon).", "r²SCAN single point with electric field gradients (19 atoms, 180 k-points, spin-polarised): 7.8 min on 16 vCPUs (Intel Xeon).", "Together these used 3.9 vCPU-hours."]}}